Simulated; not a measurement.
{"formula": "Ba3Sn2MoO9", "space_group": "C2/m", "property": "Bader charges", "method": {"name": "r²SCAN+U (U = 2.7 eV on Mo), with Bader's analysis of the density", "program": "our DFT code", "known_error": "In our tests on over 100 crystals, our DFT code's and VASP's mean charges of an element differed by 0.01 e in the median, and by about 0.3 e at most, in perchlorates, where our DFT code's match a calculation with all the electrons."}, "notes": ["Sites are numbered by element in the order of the structure's list, and are given only where an element's atoms differ by 0.05 e or more.", "A Bader charge is not an oxidation state: in a salt it's usually smaller, and in an alloy it also counts how the atoms share the space.", "Our own script averages the atoms' charges, and gives any maximum of the density on a bond between two like atoms of a non-metal or metalloid to those atoms.", "The values leave out spin–orbit coupling.", "The remaining notes are on the crystal's structure and ground state.", "The gap in r²SCAN+U may be too narrow, but a U on Mo or W can also open a gap in a crystal that is really a metal.", "r²SCAN+U can choose the wrong magnetic order, or give one to a crystal that really has none.", "With a U, an order of the d orbitals can distort a crystal far more than it really does."], "structure": {"cell": {"a": 10.138, "b": 5.801, "c": 7.14, "beta": 90.74}, "sites": [["Ba", "2a", 0, 0, 0], ["Ba", "4i", 0.332, 0, 0.6652], ["Sn", "4i", 0.3338, 0, 0.1672], ["Mo", "2c", 0, 0, 0.5], ["O", "2b", 0, 0.5, 0], ["O", "4e", 0.25, 0.25, 0], ["O", "4i", 0.1718, 0, 0.3349], ["O", "8j", 0.0793, 0.2471, 0.6663]], "relaxed_in": "r²SCAN+U (U = 2.7 eV on Mo)", "starting_structure": "a calculated one from the Alexandria database"}, "values": {"mean_charges_e": {"Ba": 1.58, "Sn": 2.59, "Mo": 2.34, "O": -1.36}, "charges_of_unlike_sites_e": {"O1": -1.39, "O2": -1.39, "O3": -1.37, "O4": -1.34}, "mean_basin_volumes_Å3": {"Ba": 21.5, "Sn": 9.5, "Mo": 10.4, "O": 12.9}}, "ground_state": {"method": "r²SCAN+U", "program": "our DFT code", "energy_above_hull_meV_per_atom": 17, "magnetic_order": "antiferromagnetic"}, "notes_on_the_results": {"notes": ["The remaining notes are on the crystal's structure and ground state.", "The crystal's relaxation began in space group P-3m1 with 15 atoms in the primitive cell, and didn't keep that symmetry."]}, "run_times": {"this_property": ["Our DFT code, r²SCAN+U single point with Bader charges (30 atoms, 90 k-points, spin-polarised): 60 s on 16 vCPUs (AMD EPYC)."]}}